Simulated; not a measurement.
{"formula": "ZnV2O6", "space_group": "Pbcn", "property": "point defect", "of": {"defect": "Nd on Zn's site"}, "method": {"name": "HSE06 supercell at one k-point, with the atoms held where r²SCAN left them after a search in PBEsol, and corrected for its size, with the 4f electrons of Nd held in the core, as many as Nd³⁺ has", "program": "VASP 6.6.1, with our DFT code for the band gap and the permittivities, and pydefect 0.10.1 for the correction", "known_error": "This sort of defect wasn't checked systematically, but donors' levels deeper than 0.1 eV were 0.3 eV from measured ones on average, and anion vacancies' 0.5 eV; any level at which the 4f shell of Nd gains or loses an electron is missing, and so is any charge that needs one."}, "notes": ["Charges from +1 to −1 were calculated, in a supercell of 144 atoms whose images lie 11.1 Å apart. There, at one mean-value k-point, away from Γ, VASP relaxed ten defect structures with PBEsol, and then, with r²SCAN, the best at each charge that the defect held. A relaxation stops, often at its first step in the second functional, once it is predicted to gain under 4 meV more in the first or 8 meV in the second, and that gain is counted. One that runs out of steps may have up to 50 meV left. The size correction (after Kumagai and Oba) uses a static permittivity of 22 to 34 by axis.", "Only the nearest neighbours are listed, so longer bonds may be left out.", "In such a compound of V, HSE06's gap may be too wide as well as too narrow, and the levels' depths err with it.", "The remaining notes are on the crystal's structure and ground state.", "In our tests on thirteen oxides of pentavalent V, the gap in r²SCAN was from 13% narrower than the measured one to 30% wider, and more often wider."], "caution": "Some of these results are doubtful; see the notes after them.", "values": {"host_band_gap_eV": 3.51, "stable_charges": [1, 0], "transition_levels": [{"charges": "+1/0", "above_valence_band_eV": 2.4, "below_conduction_band_eV": 1.1}]}, "structure": {"cell": {"a": 13.515, "b": 5.589, "c": 4.778}, "sites": [["Zn", "4c", 0, 0.188, 0.25], ["V", "8d", 0.1627, 0.3158, 0.7464], ["O", "8d", 0.0837, 0.1247, 0.5988], ["O", "8d", 0.0984, 0.3997, 0.0516], ["O", "8d", 0.2467, 0.3644, 0.4046]], "relaxed_in": "r²SCAN", "starting_structure": "a calculated one from the Materials Cloud three-dimensional crystals database, as copied in the data set Massive Atomic Diversity"}, "ground_state": {"method": "r²SCAN", "program": "our DFT code", "energy_above_hull_meV_per_atom": 11, "magnetic_order": "none"}, "notes_on_the_results": {"notes": ["VASP then ran HSE06 on three of the defect's structures and on the perfect cell, with the atoms held. Those are the states that were stable in r²SCAN or might become so, and the hybrid hasn't tested any other charge. The valence-band top is the perfect cell's highest level, moved by r²SCAN's step from its k-point to the true top, and the gap of 3.5 eV is HSE06's by our DFT code.", "As the Fermi level rises through the gap, the defect's charge goes from +1 to 0. (+1/0) lies 2.40 eV above the valence-band top and 1.10 eV below the conduction-band bottom. No negative state was found to be stable in the gap.", "Counting from the valence-band top, the study from r²SCAN's energies, in the same gap, has (+1/0) at 2.87 eV.", "At a charge of +1, it has 8 O at 2.21 to 2.69 Å, where Zn had 6 O at 2.02 to 2.20 Å. At a charge of 0, with one unpaired electron and 78% of the atoms' spin on one V, it has 7 O at 2.20 to 2.63 Å, where Zn had 6 O at 2.02 to 2.20 Å.", "At a charge of 0, HSE06 leaves a force of 1.2 eV/Å, net of any in the perfect cell, on an atom, so that state might gain up to some tenths of an eV by relaxing.", "The 4f electrons of Nd are held in the core, so any band edge, level or trapping that they would bring is left out. At a charge of −1 the extra electrons spread widely from each of the search's usual starting structures that settled in PBEsol, whose conduction band lies too low. A DX centre isn't ruled out.", "The remaining notes are on the crystal's structure and ground state.", "Another structure of this formula, one from the Materials Project in space group C2/m, lies 6 meV per atom below the crystal."]}, "run_times": {"this_property": ["Our DFT code, r²SCAN single point (36 atoms, 24 k-points): 17 s on 4 vCPUs (AMD EPYC).", "Our DFT code, HSE06 single point with band energies (36 atoms, 24 k-points, bands at 6 k-points): 4.4 min on 16 vCPUs (AMD EPYC).", "Our DFT code, r²SCAN single point with band energies (36 atoms, 64 k-points, bands at 4 k-points): 8 s on 16 vCPUs (AMD EPYC).", "Our DFT code, r²SCAN DFPT Γ-point phonons, permittivity and Born charges with their ground state (36 atoms, 40 k-points, further k-points of its own for the field's response): 1.8 min on 16 vCPUs (AMD EPYC).", "pydefect, finite-size charge corrections, 18 runs: 2 to 6 s each on 4 vCPUs, summing to 59 s.", "Its runs, timed or not, include those on the perfect crystal, and the semilocal search for the defect's structures."]}}